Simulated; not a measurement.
{"formula": "Cr6NiRh5", "space_group": "Immm", "property": "relaxed structure and formation energy", "method": {"name": "r²SCAN", "program": "dft", "known_error": "On magnetic metals in our tests, it missed measured formation enthalpies by 0.08 eV per atom and volumes by 2% on average. Its competing phases and elements may have used any of our builds. Put on one zero, their energies agreed within 0.13 meV per atom in nine of ten, but about one magnetic run in fifty ended in another state."}, "notes": ["A learned potential took the relaxation's first steps, and DFT finished it. No distortion of lower symmetry was looked for, except any that an order of spins or orbitals brings, so the crystal may be unstable against one.", "In our tests the cohesive energies of 22 transition metals missed by 0.4 eV per atom on average, and a compound carries its elements' errors in proportion.", "The states at the Fermi level are averaged over about 0.1 eV.", "A label such as Cr1 counts that element's sites, in the structure's order.", "The formation energy is relative to antiferromagnetic bcc Cr, ferromagnetic fcc Ni and fcc Rh.", "Our list of phases has no other structure of this formula, so none was compared.", "r²SCAN puts the magnetic metals Cr, Fe and Co too low in energy beside many of their compounds, so one that has been made can seem unstable, most of all where that element is among its competing phases. In our tests, the formation energies of CoSb, Co₂P, Zr₂Co, HfCo₂, FeGe, FeSi and Cr₃Si lay about 0.1 to 0.2 eV per atom above measured ones, but those of Pt's alloys with Cr or Fe (CrPt₃, FePt, FePt₃ and Fe₃Pt) lay about as far below.", "r²SCAN can give a metal moments that are too large, or that the real one lacks, and can choose the wrong order.", "r²SCAN's large moments on Cr made several metals' volumes over 5% too large in our tests."], "values": {"formation_energy_eV_per_atom": -0.118, "energy_above_hull_meV_per_atom": 14, "cohesive_energy_eV_per_atom": 4.52, "band_gap_eV": 0.0, "states_at_fermi_level_per_eV_per_atom": 1.04, "unenhanced_sommerfeld_coefficient_mJ_per_K2_per_mol_of_atoms": 2.45, "density_g_per_cm3": 9.21, "volume_Å3_per_atom": 13.3, "magnetic_order": "antiferromagnetic", "kind_of_order_is_decided_in_this_method": true, "net_moment_μB_per_formula_unit": 0.0, "dimensions_of_bonding": 3, "is_polar": false, "nearest_neighbours_Å": {"Cr–Rh": 2.59, "Cr–Ni": 2.62}, "neighbours": {"Cr1": "6 Rh (2 at 2.59, 2 at 2.66 and 2 at 2.68 Å), 2 Ni at 2.63 Å and 4 Cr at 2.67 Å [cuboctahedron]", "Cr2": "1 Ni at 2.62 Å, 7 Rh (4 at 2.64, 2 at 2.65 and 1 at 2.72 Å) and 4 Cr (2 at 2.67 and 2 at 2.72 Å) [cuboctahedron]", "Ni": "8 Cr (4 at 2.62 and 4 at 2.63 Å) and 4 Rh at 2.64 Å [cuboctahedron]", "Rh1": "8 Cr (4 at 2.64 and 4 at 2.66 Å) and 4 Rh at 2.70 Å [cuboctahedron]", "Rh2": "8 Cr (2 at 2.59, 4 at 2.64 and 2 at 2.72 Å), 2 Ni at 2.64 Å and 2 Rh at 2.71 Å [cuboctahedron]", "Rh3": "8 Cr (2 at 2.64, 4 at 2.65 and 2 at 2.68 Å) and 4 Rh (2 at 2.70 and 2 at 2.71 Å) [cuboctahedron]"}, "shortest_distances_of_other_pairs_Å": {"Ni–Ni": 3.79}, "lowest_mixture_of_other_formulas": [{"formula": "CrRh", "space_group": "Pmma", "share_of_atoms": 0.833, "formation_energy_eV_per_atom": -0.159, "structure_is_by_analogy": true}, {"formula": "Cr", "share_of_atoms": 0.083}, {"formula": "Ni", "share_of_atoms": 0.083}], "energy_above_that_mixture_meV_per_atom": 14}, "structure": {"cell": {"a": 3.789, "b": 7.392, "c": 11.394}, "sites": [["Cr", "4g", 0, 0.2472, 0], ["Cr", "8l", 0, 0.2515, 0.3354], ["Ni", "2b", 0, 0.5, 0.5], ["Rh", "2c", 0.5, 0.5, 0], ["Rh", "4i", 0, 0, 0.1616], ["Rh", "4j", 0.5, 0, 0.3313]], "relaxed_in": "r²SCAN", "before_relaxation": {"source": "a calculated one from the Alexandria database", "space_group": "Immm", "cell": {"a": 3.729, "b": 7.362, "c": 11.407}, "sites": [["Cr", "4g", 0, 0.2473, 0], ["Cr", "8l", 0, 0.2519, 0.3375], ["Ni", "2b", 0, 0.5, 0.5], ["Rh", "2c", 0.5, 0.5, 0], ["Rh", "4i", 0, 0, 0.1614], ["Rh", "4j", 0.5, 0, 0.3307]]}}, "notes_on_the_results": {"notes": ["The hull is built from a list of measured and predicted phases of these elements, in the same method. Most of those were relaxed by a learned potential and then loosely by DFT, which in a few left the potential's cell as it was. Where a further search of such a phase's structure and magnetic order ended lower and lowers the hull, that result counts."]}, "run_times": {"relaxation_and_ground_state": ["The learned potential PET-OMat, first guess at the structure, which DFT may not use (12 atoms): 7 s on 4 vCPUs (Intel Xeon).", "r²SCAN single point (12 atoms, 72 k-points, spin-polarised): 57 s on 4 vCPUs (Intel Xeon).", "r²SCAN relaxation, with its SCF unconverged (12 atoms, 288 k-points, spin-polarised): 2.8 min on 16 vCPUs (Intel Xeon).", "r²SCAN relaxation (12 atoms, 288 k-points, spin-polarised, 9 steps): 25 min on 16 vCPUs (Intel Xeon).", "r²SCAN single point, 8 runs (12 atoms, 189 k-points, light settings): from 7 s to 65 s (spin-polarised) on 4 vCPUs (Intel Xeon), summing to 6.2 min.", "r²SCAN single point, 23 runs (spin-polarised): from 10 s (12 atoms, 540 k-points) to 65 s (24 atoms, 150 k-points, light settings) on 16 vCPUs, summing to 12 min.", "r²SCAN relaxation, 2 runs (24 atoms, spin-polarised): 47 s (120 k-points, 5 steps) and 2.3 min (135 k-points, 6 steps) on 16 vCPUs (Intel Xeon).", "r²SCAN single point with band energies (24 atoms, 270 k-points, bands at 150 k-points, spin-polarised): 2.2 min on 16 vCPUs (Intel Xeon).", "Together these used 12 vCPU-hours."]}}